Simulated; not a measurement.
{"formula": "Cu2Cd", "space_group": "P6_3/mmc", "property": "electric field gradients and quadrupole couplings", "method": {"name": "r²SCAN", "program": "dft", "known_error": "In our tests on 74 crystals, 83 quadrupole couplings of various elements lay typically 10% from the measured ones, and within 25% four times in five, though small ones can be far off."}, "notes": ["The gradients are for atoms at rest. Vzz is the tensor's principal value of largest size. A coupling is the size of eQVzz/h, for the isotope's tabulated quadrupole moment Q (Stone, IAEA, INDC(NDS)-0833, 2021). A site's number counts its element's sites in the structure's order."], "caution": "Some of these results are doubtful; see the notes after them.", "values": {"sites": {"Cu1": {"Vzz_1e21_V_per_m2": -5.76, "asymmetry": 0.0, "Vzz_axis": "along c", "isotope": "63Cu", "quadrupole_coupling_size_MHz": 30.7, "highest_NQR_line_MHz": 15.3}, "Cu2": {"Vzz_1e21_V_per_m2": -5.27, "asymmetry": 0.11, "Vzz_axis": "at right angles to c", "isotope": "63Cu", "quadrupole_coupling_size_MHz": 28.1, "highest_NQR_line_MHz": 14.1}, "Cd": {"Vzz_1e21_V_per_m2": -3.77, "asymmetry": 0.0}}}, "structure": {"cell": {"a": 4.973, "c": 8.003}, "sites": [["Cu", "2a", 0, 0, 0], ["Cu", "6h", 0.1686, 0.3372, 0.25], ["Cd", "4f", "1/3", "2/3", 0.5616]], "relaxed_in": "r²SCAN", "starting_structure": "a calculated one from the Materials Project"}, "ground_state": {"method": "r²SCAN", "program": "dft", "energy_above_hull_meV_per_atom": 10, "magnetic_order": "none"}, "notes_on_the_results": {"notes": ["By Löwdin's projections, Cu1's d orbitals hold 9.84 electrons, and dxy + dx²−y² − (dxz + dyz)/2 − dz² is +0.01, with z along the axis of Vzz; Cu2's d orbitals hold 9.83 electrons, and dxy + dx²−y² − (dxz + dyz)/2 − dz² is +0.02, with z along the axis of Vzz. These counts move charge from anions to cations, so they compare only between sites with like neighbours, and to about 0.03 electron. A positive imbalance makes Vzz more positive, but uneven p orbitals, which aren't counted, often outweigh it.", "At Cd, a coarser mesh of k-points may change the gradient by up to a quarter, or by 0.04 × 10²¹ V/m² where it is small."]}, "run_times": {"this_property": ["r²SCAN single point with electric field gradients (12 atoms, 1,352 k-points): 12 s on 16 vCPUs (AMD EPYC).", "r²SCAN single point with electric field gradients (12 atoms, 600 k-points): 16 s on 4 vCPUs (AMD EPYC).", "r²SCAN single point (12 atoms, 700 k-points): 25 s on 4 vCPUs (AMD EPYC).", "Together these used 5.9 vCPU-minutes."]}}